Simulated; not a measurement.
{"formula": "Ni3Zn", "space_group": "C2/m", "property": "magnetic ground state among collinear orders", "method": {"name": "r²SCAN", "program": "dft", "known_error": "On metals of V to Ni other than oxides and halides in our tests, it told rightly whether a magnet has a net moment or is an antiferromagnet in 82 of 96, made strong magnets' net moments 14% too large on average, and gave moments to 13 of 22 that have no magnetic order. Its competing phases and elements may have used any of our builds. Put on one zero, their energies agreed within 0.13 meV per atom in nine of ten, but about one magnetic run in fifty ended in another state."}, "notes": ["The moments are spins alone, and a site's is that within a sphere whose radius is about 0.4 of its atom's shortest bond.", "A label such as Ni1 counts that element's sites, in the structure's order.", "Moments that are too large can reverse the polarisation's sign, as they do in iron.", "In our tests r²SCAN made most magnetic metals' net moments too large, a few by over half. A weak moment can be several times too large, and even a large one may not be real."], "caution": "Some of these results are doubtful; see the notes after them.", "values": {"magnetic_order": "ferromagnetic", "kind_of_order_is_decided_in_this_method": true, "net_moment_μB_per_formula_unit": 1.38, "magnetisation_T": 0.36, "site_moments_μB": {"Ni1": 0.43, "Ni2": 0.56}, "spin_polarisation_at_fermi_level_percent": -55, "list_of_orders": [{"order": "parallel spins", "energy_meV_per_magnetic_atom": 0}, {"order": "spins opposed in none of the Ni2–Ni2 pairs at 2.44 Å, all at 2.54 Å, all of the Ni1–Ni2 pairs at 3.53 Å and none of the Ni2–Ni2 pairs at 4.26 Å", "energy_meV_per_magnetic_atom": 6.1}, {"order": "spins opposed in none of the Ni2–Ni2 pairs at 2.44 Å, none at 2.54 Å and all at 4.26 Å (0.5 μB on only 2/3 of the Ni)", "energy_meV_per_magnetic_atom": 16.4}, {"order": "spins opposed in all of the Ni2–Ni2 pairs at 2.44 Å, none at 2.54 Å, none of the Ni1–Ni2 pairs at 3.53 Å and none of the Ni2–Ni2 pairs at 4.26 Å (0.2 μB on Ni)", "energy_meV_per_magnetic_atom": 24}]}, "structure": {"cell": {"a": 8.268, "b": 2.521, "c": 4.298, "beta": 100.46}, "sites": [["Ni", "2a", 0, 0, 0], ["Ni", "4i", 0.2512, 0, 0.7573], ["Zn", "2d", 0, 0.5, 0.5]], "relaxed_in": "r²SCAN", "starting_structure": "a calculated one from the Alexandria database"}, "ground_state": {"method": "r²SCAN", "program": "dft", "energy_above_hull_meV_per_atom": 37}, "notes_on_the_results": {"notes": ["By their coarse meshes of k-points, the list's energies can be several meV off.", "The polarisation is averaged over about 0.1 eV, and is negative since it favours the minority spin.", "Another structure of this formula, one from the Materials Project in space group I4/mmm, lies 17 meV per atom below the crystal.", "This is the lowest state found from 15 collinear starts. The list's distances and energies, per Ni, are from rougher runs with fewer k-points, on the structure relaxed from parallel spins. With the two compared states relaxed and with the full k-points, the best other state lies 6.3 meV per Ni higher. The list leaves out further states, from +23 up."]}}